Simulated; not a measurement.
{"formula": "Y4BiTe3", "space_group": "Cmmm", "property": "orbital make-up of the electronic states", "method": {"name": "r²SCAN+rVV10, with Löwdin's projections of the states", "program": "our DFT code", "known_error": "In our tests on 61 crystals, our DFT code and VASP agreed within 0.05 eV on a centre and 1 point on a share nine times in ten, but another choice of orbitals often changes a share by 10 to 60% of itself, and typically moves a centre by 0.1 eV, or by 0.3 for an early metal's d and 0.7 for a metal's p."}, "notes": ["Our DFT code projects the states on free atoms' orbitals, made orthogonal by Löwdin's method, and our own script averages over energy, so counts and shares are approximate.", "A shell's centre is the mean energy of the middle 80% of its filled states, over all its element's atoms, and its marks are the means around their 10% and 90% points. Its count includes its share of the bonds, so a formally empty shell has one too.", "Energies are from the Fermi level, and states are counted down to −17 eV. A shell may have gaps between its marks, so its centre is a mean and needn't be a level. Weight in a distant band can pull a mark far out, and the centre too.", "Densities of states are of both spins, and are converged to about 5%, except beside narrow peaks and in dips. Those at the Fermi level are averaged over about 0.1 eV, so beside a steep edge they take in its tail.", "The rest of the states lies in shells that aren't named, such as most elements' outer s, or in no orbital, as between the atoms. Most metals' empty p shells aren't projected on, so their neighbours' counts and shares take in part of that weight.", "The d shell of Y is wide enough to take in part of the neighbours' states, so its weight in the filled states and at the Fermi level can be too high.", "These states are calculated without spin–orbit coupling, which would split Bi 6p and Te 5p."], "structure": {"cell": {"a": 8.721, "b": 12.363, "c": 4.372}, "sites": [["Y", "4g", 0.25, 0, 0], ["Y", "4j", 0, 0.2495, 0.5], ["Bi", "2c", 0.5, 0, 0.5], ["Te", "2d", 0, 0, 0.5], ["Te", "4e", 0.25, 0.25, 0]], "relaxed_in": "r²SCAN+rVV10", "starting_structure": "a calculated one from the Alexandria database"}, "values": {"filled_shells": {"Y 4d": {"electrons_per_atom": 2.2, "centre_eV": null, "lower_mark_eV": null, "upper_mark_eV": -0.3}, "Bi 6s": {"electrons_per_atom": 1.6, "centre_eV": -11.68, "lower_mark_eV": -11.8, "upper_mark_eV": -11.3}, "Bi 6p": {"electrons_per_atom": 3.9, "centre_eV": -3.06, "lower_mark_eV": -4.8, "upper_mark_eV": -2.2}, "Te 5s": {"electrons_per_atom": 1.6, "centre_eV": -12.98, "lower_mark_eV": -13.3, "upper_mark_eV": -12.7}, "Te 5p": {"electrons_per_atom": 4.5, "centre_eV": -4.69, "lower_mark_eV": -5.8, "upper_mark_eV": -3.5}}, "states_at_the_fermi_level_per_eV_per_atom": 0.52, "mean_states_per_eV_per_atom_in_ranges_from_the_fermi_level": {"−1.5 to 0 eV": 0.25, "−0.3 to 0 eV": 0.4, "0 to 0.3 eV": 0.56, "0 to 1.5 eV": 0.88}, "shares_at_the_fermi_level_percent": {"Y 4d": 84, "Te 5p": 5, "Bi 6p": 3, "Te 5s": 1, "the rest": 7}, "states_at_the_fermi_level_per_eV_per_atom_of_its_element": {"Y 4d": 0.87, "Bi 6s": 0.004, "Bi 6p": 0.12, "Te 5s": 0.008, "Te 5p": 0.073}}, "ground_state": {"method": "r²SCAN+rVV10", "program": "our DFT code", "energy_above_hull_meV_per_atom": 18, "magnetic_order": "none"}, "notes_on_the_results": {"notes": ["Part of Y 4d lies far down, among the s bands, which pull its lower mark down to −9.1 eV, and can pull its centre too, which comes out at −3.31 eV, so neither is given as a value.", "Within 1.5 eV of the Fermi level the density of states, per eV and atom and averaged over about 0.1 eV, is highest (1.47) at the upper end of that range. Within 1.5 eV of the Fermi level it is lowest (0.053) at the lower end of that range."]}, "run_times": {"this_property": ["Our DFT code, r²SCAN+rVV10 single point with density of states (8 atoms, 200 k-points, 1,215-point k-mesh for the density of states): 23 s on 16 vCPUs (AMD EPYC)."]}}